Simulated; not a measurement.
{"fragment": "Si2H6", "formula": "Si2H6", "face": "Ru(10-11)", "about": "Part of a network of reactions for the thermal atomic layer deposition of Ru on itself. The slab was cut from the crystal at rev-vdW-DF2's lattice (a = 2.711, c = 4.276 Å), and is 6.5 Å thick, with its lowest 50% of atoms held. In rev-vdW-DF2 its surface energy is 10% above that of the lowest face that was tried, (0001). In rev-vdW-DF2's tests of this slab with Cl, CO and an adatom, a finer k-mesh than the energies' moved an energy of adsorption by up to 0.02 eV (1.0%), a wider cell (where the site was the same) by 0.008 eV (0.4%), and more held layers by 0.09 eV (4.8%), where the percentages are of those energies' mean size.", "method": "Plane-wave PAW DFT. rev-vdW-DF2 made the structures and vibrations, from starts that learned potentials proposed, and r²SCAN+rVV10, optB88-vdW and RPBE are single points on those structures. optB88-vdW is close kin to rev-vdW-DF2, so their agreement shows little, and RPBE has no dispersion, so it binds large fragments too weakly. A star marks what is adsorbed. Each fragment is alone in its cell on a clean face, where a film that grows is crowded and rough. Energies are electronic, with no zero-point energy unless they say so. The slab is Ru56, with its lowest 28 atoms held, in a cell of 0.93 nm² by 25 Å, with a dipole correction. Its k-mesh is 2×2 shifted for structures and 3×3 for energies, which are extrapolated from a Gaussian smearing of 0.2 eV. Each energy had a search for lower electronic states. rev-vdW-DF2's also tested for a magnet, and the other methods have spin only where it found one. Free molecules and solids were relaxed in rev-vdW-DF2 too, in cells and meshes of their own, and each method has one cutoff for them and the slab. Atoms count as bonded within 1.22 times the sum of their covalent radii plus 0.1 Å, and hollows of different stacking aren't told apart. Wavenumbers are with the slab held still, so by the reduced mass the stretch of a bond to one of its atoms is too low, by up to about half where that atom is much the lighter.", "search": "The learned potential PET-MAD relaxed 40 starts, which were made by bringing the free molecule down onto the face, so a form that lies behind a barrier isn't among them. Another learned potential relaxed 96 more starts. DFT relaxed 2 of the proposed structures.", "known_errors": ["Against 9 binding energies of H, O and small molecules on Ru, Rh and Ir, derived from measurements, the mean absolute error was 0.33 eV (29% of the mean size) in rev-vdW-DF2, 0.49 (43%) in r²SCAN+rVV10, 0.33 (29%) in optB88-vdW and 0.29 (25%) in RPBE. In rev-vdW-DF2, all of them were too strong. RPBE's error is mostly that of NH₃ and two alkanes, which it binds too weakly or not at all. In rev-vdW-DF2, 7 differences between them of over 0.2 eV (0.61 on average) were 25% off, and 100% had the right sign. So rev-vdW-DF2 missed our pass mark (0.2 eV and 25%, with differences under 50% off and 85% right in sign). Trends between faces are barely tested. No measured case had a halogen, a precursor or a large ligand, or was on Mo or a compound.", "A random 75 early fragments were searched again, about three times as hard and from another seed. In rev-vdW-DF2 that found a state over 0.1 eV lower (3% of a mean formation energy) in 6 of them, by at most 0.8 eV. The larger ones among them had had about 50 to 65 starts on PET-MAD, where later ones have 112."], "first_starts_that_became_something_else_on_PET-MAD": {"SiHSiH* + 4 H*": 13, "SiH2* + SiH* + 3 H*": 8, "2 SiH* + 4 H*": 7, "SiH3Si* + 3 H*": 4, "others": 8}, "outcome": "No minimum was found in which it stays whole. In rev-vdW-DF2 the lowest of its starts relaxed to SiHSiH* + 4 H*.", "run_times": ["a search for a fragment's poses with the learned potential PET-MAD (64 atoms): 256 s on 16 vCPUs (Intel Xeon).", "relaxations with a learned potential, and not DFT (64 atoms): 27 s on one shared H100.", "rev-vdW-DF2 relaxation of a slab, 3 runs (56 to 64 atoms): 27 to 239 s each on 16 vCPUs (AMD EPYC).", "rev-vdW-DF2 single point on a slab, with a search for lower electronic states, 2 runs (56 atoms): 19 to 386 s each on 16 vCPUs (AMD EPYC).", "r²SCAN+rVV10 single point on a slab, with a search for lower electronic states (56 atoms): 107 s on 16 vCPUs (AMD EPYC).", "optB88-vdW single point on a slab, with a search for lower electronic states (56 atoms): 68 s on 16 vCPUs (Intel Xeon).", "RPBE single point on a slab, with a search for lower electronic states (56 atoms): 29 s on 16 vCPUs (AMD EPYC)."]}